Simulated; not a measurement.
{"formula": "K2Zn2Si8O19", "space_group": "C2", "property": "Bader charges", "method": {"name": "r²SCAN, with Bader's analysis of the density", "program": "our DFT code", "known_error": "In our tests on over 100 crystals, our DFT code's and VASP's mean charges of an element differed by 0.01 e in the median, and by about 0.3 e at most, in perchlorates, where our DFT code's match a calculation with all the electrons."}, "notes": ["Sites are numbered by element in the order of the structure's list, and are given only where an element's atoms differ by 0.05 e or more.", "A Bader charge is not an oxidation state: in a salt it's usually smaller, and in an alloy it also counts how the atoms share the space.", "Our own script averages the atoms' charges, and gives any maximum of the density on a bond between two like atoms of a non-metal or metalloid to those atoms.", "The remaining notes are on the crystal's structure and ground state.", "The gap in r²SCAN is typically 20 to 30% too narrow, by our tests."], "structure": {"cell": {"a": 13.776, "b": 5.075, "c": 12.457, "beta": 107.15}, "sites": [["K", "4c", 0.123, 0, 0.1475], ["Zn", "4c", 0.1997, 0.037, 0.9115], ["Si", "4c", 0.0029, 0.6689, 0.6667], ["Si", "4c", 0.073, 0.5286, 0.9246], ["Si", "4c", 0.1255, 0.18, 0.4263], ["Si", "4c", 0.2051, 0.9453, 0.6601], ["O", "2a", 0, 0.6294, 0], ["O", "4c", 0.0138, 0.6412, 0.7988], ["O", "4c", 0.0345, 0.3933, 0.3963], ["O", "4c", 0.0822, 0.8937, 0.3789], ["O", "4c", 0.0824, 0.2159, 0.9288], ["O", "4c", 0.1075, 0.7524, 0.6447], ["O", "4c", 0.1771, 0.1647, 0.5601], ["O", "4c", 0.1821, 0.6781, 0.9661], ["O", "4c", 0.2061, 0.2558, 0.3603], ["O", "4c", 0.244, 0.072, 0.7816]], "relaxed_in": "r²SCAN", "starting_structure": "a calculated one from the Materials Project"}, "values": {"mean_charges_e": {"K": 0.89, "Zn": 1.35, "Si": 3.35, "O": -1.65}, "charges_of_unlike_sites_e": {"O1": -1.69, "O2": -1.7, "O3": -1.68, "O4": -1.69, "O5": -1.56, "O6": -1.69, "O7": -1.68, "O8": -1.54, "O9": -1.69, "O10": -1.56}, "mean_basin_volumes_Å3": {"K": 19.8, "Zn": 10.9, "Si": 2.7, "O": 17.5}}, "ground_state": {"method": "r²SCAN", "program": "our DFT code", "energy_above_hull_meV_per_atom": 0, "magnetic_order": "none"}, "run_times": {"this_property": ["Our DFT code, r²SCAN single point with Bader charges (31 atoms, 120 k-points): 30 s on 16 vCPUs (AMD EPYC)."]}}